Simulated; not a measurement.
{"formula": "Li4MnBr6F", "space_group": "F-43m", "property": "electric field gradients and quadrupole couplings", "method": {"name": "r²SCAN+U+rVV10 (U = 1.7 eV on Mn)", "program": "dft", "known_error": "In our tests on 74 crystals, none a known magnet or with a U, 83 quadrupole couplings lay typically 10% from the measured ones, but small ones can be far off, and in four salts with nearly degenerate d orbitals Fe's Mössbauer splittings were mostly 1.6 to 3 times too large."}, "notes": ["The gradients are for atoms at rest. Vzz is the tensor's principal value of largest size. A coupling is the size of eQVzz/h, for the isotope's tabulated quadrupole moment Q (Stone, IAEA, INDC(NDS)-0833, 2021).", "The gradients are those of the magnetic state, whose order, uneven filling of the orbitals or slight distortion can give a site a gradient or an asymmetry that the structure's symmetry forbids. Where it makes a site's atoms differ, the largest is given. An NQR line leaves out the hyperfine field of that order, which would split it.", "The remaining notes are on the crystal's structure and ground state.", "r²SCAN+U+rVV10 can choose the wrong magnetic order, or give one to a crystal that really has none."], "caution": "Some of these results are doubtful; see the notes after them.", "values": {"sites": {"Li": {"Vzz_1e21_V_per_m2": -0.1, "asymmetry": 0.0, "isotope": "7Li", "quadrupole_coupling_size_MHz": 0.099, "highest_NQR_line_MHz": 0.05}, "Mn": {"Vzz_1e21_V_per_m2": 0.0}, "Br": {"Vzz_1e21_V_per_m2": 26.4, "asymmetry": 0.74, "Vzz_axis": "along ⟨100⟩ (towards a neighbouring Mn)", "isotope": "79Br", "quadrupole_coupling_size_MHz": 197, "highest_NQR_line_MHz": 107}, "F": {"Vzz_1e21_V_per_m2": 0.0}}}, "structure": {"cell": {"a": 10.645}, "sites": [["Li", "16e", 0.3517, 0.3517, 0.3517], ["Mn", "4a", 0, 0, 0], ["Br", "24f", 0.242, 0, 0], ["F", "4c", 0.25, 0.25, 0.25]], "relaxed_in": "r²SCAN+U+rVV10 (U = 1.7 eV on Mn)", "starting_structure": "a calculated one, made by putting other elements into a structure from the Materials Project or the Crystallography Open Database and relaxing it with the learned potential PET-OMat"}, "ground_state": {"method": "r²SCAN+U+rVV10", "program": "dft", "energy_above_hull_meV_per_atom": 104, "magnetic_order": "ferromagnetic"}, "notes_on_the_results": {"notes": ["By Löwdin's projections, Br's p orbital along the axis of Vzz holds 1.72 electrons, and the two across it 1.93 each on average. These counts move charge from anions to cations, so they compare only between sites with like neighbours, and to about 0.03 electron. In our tests such counts followed large changes of a gradient, but not always those of about 10%.", "At Li, a coarser mesh of k-points may change the gradient by up to a quarter, or by 0.04 × 10²¹ V/m² where it is small.", "The remaining notes are on the crystal's structure and ground state.", "The Mn ions lie on a symmetry axis and, by a rough count from the net moment, may have their d level partly filled. Uniform strains that split it led to no clearly lower state, but no run started from a Jahn–Teller distortion that alternates from ion to ion. So r²SCAN+U+rVV10 could have missed a gap that needs such a distortion, or an order of the orbitals or charges.", "The electrons with a U may settle in several states, and this is the lowest that a search found in this cell.", "The ground state's Fermi level lies about 0.2 eV below a gap of about 3.1 eV, with 1 hole between them for every 12 atoms.", "The crystal comes out as a metal with its U, which suits insulators: a U favours moments, and an order of charges or orbitals that would open a gap can be missed."]}, "run_times": {"this_property": ["r²SCAN+U+rVV10 single point with electric field gradients, 2 runs (12 atoms, spin-polarised): 15 s (9×9×9 k-mesh) and 22 s (7×7×7 k-mesh) on 16 vCPUs (AMD EPYC).", "r²SCAN+U+rVV10 single point (12 atoms, 8×8×8 k-mesh, spin-polarised): 27 s on 16 vCPUs (AMD EPYC).", "Together these used 17 vCPU-minutes."]}}